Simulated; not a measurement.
{"formula": "Nb6RuZn", "space_group": "I4/mmm", "property": "plasma frequency and Fermi velocity", "method": {"name": "r²SCAN", "program": "The DFT code and BoltzTraP2 26.3.1", "known_error": "In our tests on 28 metals, its plasma frequencies missed the measured ones by 13% in the median and were mostly too high, most of all in the magnets Fe and FeSn, at 1.7 and 2.6 times the measured."}, "notes": ["BoltzTraP2 interpolated the bands from 338 irreducible k-points. The sums over the Fermi surface are at 300 K, without spin–orbit coupling. The plasma frequency is Drude's, unscreened. All electrons are taken to have one mean free path λ, which isn't calculated. Correlations that make electrons heavier are left out."], "values": {"plasma_frequency_eV": 4.32, "rms_fermi_velocity_1e5_m_per_s": 4.19, "resistivity_times_mean_free_path_1e-16_ohm_m2": 11.8, "lowest_plasma_frequency_eV": 2.89, "highest_plasma_frequency_eV": 4.88, "resistivity_times_mean_free_path_along_best_axis_1e-16_ohm_m2": 9.21, "resistivity_times_mean_free_path_along_worst_axis_1e-16_ohm_m2": 26.3}, "structure": {"cell": {"a": 4.649, "c": 12.587}, "sites": [["Nb", "4e", 0, 0, 0.2528], ["Nb", "8g", 0, 0.5, 0.1238], ["Ru", "2a", 0, 0, 0], ["Zn", "2b", 0, 0, 0.5]], "relaxed_in": "r²SCAN", "starting_structure": "a calculated one from the Alexandria database"}, "ground_state": {"method": "r²SCAN", "program": "dft", "energy_above_hull_meV_per_atom": 103, "magnetic_order": "none"}, "notes_on_the_results": {"notes": ["The plasma frequency is 4.88 eV in the ab plane and 2.89 along c, with a root mean square of 4.32. On their own k-mesh, these sums have 0.69 states per eV and atom at the Fermi level.", "The resistivity times λ is 9.21 × 10⁻¹⁶ Ω m² in the ab plane and 26.3 along c, with a harmonic mean of 11.8."]}, "run_times": {"this_property": ["r²SCAN single point with band energies, 2 runs (8 atoms, 400 k-points): 15 s (bands at 65 k-points) and 20 s (bands at 153 k-points) on 4 vCPUs (Intel Xeon).", "r²SCAN single point with band energies, 3 runs (8 atoms, 400 k-points): from 14 s to 18 s (both of those: bands at 320 k-points) on 16 vCPUs (Intel Xeon), summing to 48 s.", "BoltzTraP2, band interpolation and Boltzmann transport, 3 runs (8 atoms): from 4 s (6 bands, 65 irreducible k-points) to 4 s (6 bands, 338 irreducible k-points) on 4 vCPUs (AMD EPYC), summing to 12 s.", "Together these used 16 vCPU-minutes."]}}